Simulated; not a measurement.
{"title": "Electromigration: the electrons' wind on dissolved Ti as it jumps into a vacancy of Ru", "method": "Plane-wave PAW DFT, at 570 eV with a Fermi–Dirac smearing of 0.1 eV and no spin–orbit coupling, in a cell of 72 sites at the cold lattice. r²SCAN relaxed this named jump's ends, from shaken starts, and its path, by a nudged elastic band of five images, and searched its start and top for lower electronic states. Other routes through the crystal weren't searched here. On a spline through that band, and with no further relaxation, 9 images (half of them by symmetry) gave self-consistent Hamiltonians on 6×6×6 k-points, which the program projected on s, p and d orbitals on 2×2×2. The highest energy is that of a parabola through the top three. The wind is from our own script, and not from that program. It sets each Hamiltonian into the infinite crystal, solves for the scattered waves at the Fermi level (broadened by 0.06 eV) to all orders, fills them as a current would with one relaxation time for all, and sums their work on the atom and its yielding neighbours. Between images it interpolates the Hamiltonians by a cubic, and takes more points of that wherever the force peaks. PBEsol, RPBE and LAK take the same path, scaled to each one's own volume of the crystal, and start from the same spin state. This is a jump in the bulk, whereas atoms in a thin line mostly move along its boundaries and faces. LAK's energies aren't given.", "our tests": "From cells of 64 sites to ones of 108 or 125, r²SCAN's K changed by 1 to 11% for the own atoms of Al, Cu and Mo, by 9 µΩ·cm (over half of a value near zero) for Rh's, and by 40% for Ni in NiAl. From about 100 sites to twice as many, it changed by 7% for that jump and by 4% for one of Al in CuAl2. Twice as many images changed it by 2% or less for Mn in Cu and Nb in Al3Nb, by 3 and 12 µΩ·cm (17% and nearly all, of values near zero) for Ir in IrAl and Rh in RhSi, and by 6 to 48% for Co in Cu, Rh, Ir, W and Co2Si, whose electronic state seems to switch on the way. A band of 11 images changed it by at most 5% in five crooked jumps, and twice the broadening raised Mo's by 11%. On unrelaxed jumps in PBEsol, a rough second route through the program's own linear response gave the force at the top within about 15% in Cu and Al and 35% in Mo. The single relaxation time is untested, and matters most where electrons and holes nearly cancel.", "lab check": "This method missed its lab check. Against 14 firmly measured effective charges times resistivities, nearly all in noble or simple metals, the main method had the wrong sign in 1 (sodium, whose cold cell distorted), and erred by a factor of 1.7 on average, with a wrong sign counted as tenfold. Against 14 less certain ones it had the wrong sign in 4, and the factor was 3.3. In transition metals its sign was wrong in 3 of 4. Most measurements include the direct force, and laboratories differ severalfold. We found none for Ru, Mo, Rh, Ir, W or a compound.", "host": {"formula": "Ru", "structure": "hcp", "space group": "P6_3/mmc (194)", "a, b and c in r²SCAN, Å": [2.705, 2.705, 4.264]}, "jump": {"sites": "from the Ru site to another", "length, Å": 2.64, "in units of a, b and c": [0.33, 0.67, 0.5], "its path, in r²SCAN": "With its copies this jump leads through the whole crystal."}, "result": {"about": "K is the current's work over the whole jump, divided by the jump's length, the charge e and the current density. It's negative where the atom is pushed along the electrons' flow, towards the anode, and K over the metal's resistivity is the wind's part of this jump's effective charge Z*. The field's direct force isn't in it. An element's measured Z* combines all the jumps that carry it through the crystal, and a solute's also has the flow of vacancies around it.", "the wind's coefficient K, in µΩ·cm, for a current along the jump": {"r²SCAN": 85, "PBEsol": 78, "RPBE": 83, "LAK": 92}, "K with the Fermi level 0.05 eV lower and higher, in r²SCAN": [85, 86], "direction": "As calculated, with the current along the jump, the wind pushes it against the electrons' flow in each method, and their range is 17% of their mean. K's real sign may be the opposite, since this method often had the wrong sign against the few, uncertain measurements in transition metals.", "K for other currents, over the jump's length in their direction, in r²SCAN": {"along c": 75, "across c": 104}, "the size of its mean force at 10 MA/cm², in r²SCAN, eV/µm": 0.085, "the highest energy over the start, with no current, eV": {"r²SCAN": 0.7, "PBEsol": 0.73, "RPBE": 0.66}, "rates": {"about": "The common logarithm of (kT/h) exp(−E/kT), per second, for this jump once the vacancy is there, with the highest energy as E. The prefactor is assumed, so it may be a power of ten or two off. In our tests, larger cells changed such barriers by up to 7%, or by up to about 2.5 powers of ten at 105 °C.", "105 °C": {"r²SCAN": 3.6, "PBEsol": 3.2, "RPBE": 4.1}, "400 °C": {"r²SCAN": 7.9, "PBEsol": 7.7, "RPBE": 8.2}}}, "along the path, in r²SCAN": {"the atom's progress along the jump at each image, Å": [0.13, 0.41, 0.71, 1.02, 1.32, 1.63, 1.93, 2.23, 2.51], "energy at each image, eV": [0.0, 0.13, 0.38, 0.6, 0.7, 0.6, 0.38, 0.13, 0.0], "K in each stretch between images, µΩ·cm": [147, 67, 60, 108, 109, 60, 67, 147], "its nearest atoms in r²SCAN, Å": {"at the start": ["2 Ru at 2.61", "2 Ru at 2.65", "2 Ru at 2.71", "1 Ru at 2.72", "2 Ru at 2.75", "2 Ru at 2.77"], "at the top": ["4 Ru at 2.44"]}, "the whole defect's resistivity, µΩ·cm per at.%": {"by our script, with Ziman's formula, along the jump": {"at the start": 9.01, "at the middle image": 10.4}, "at the start, as a mean over directions": {"by that formula": 9.94, "by the program's own solver, in r²SCAN": 9.58}}}, "series": ["The electrons' wind on dissolved Ti in conductors for wiring", "The electrons' wind on atoms that jump 2.64 Å into a vacancy of Ru"], "structures, in r²SCAN": {"crystal": {"primitive vectors, Å": [[2.7045, 0.0, 0.0], [-1.3523, 2.3422, 0.0], [0.0, 0.0, 4.2635]], "atoms, Å": ["Ru 0 1.5615 1.0659", "Ru 1.3523 0.7807 3.1976"], "supercell, in primitive vectors": [[2, 4, 0], [-4, -2, 0], [0, 0, 3]]}, "the jump's two sites, Å": [[0.0, 1.5615, 1.0659], [0.0, 3.1229, 3.1976]], "the atom and its nearest at the start, from its first site": ["Ti 0 0.069 0.112", "Ru -1.363 -0.794 2.167", "Ru 1.362 -0.794 2.167", "Ru 1.336 2.349 -0.008", "Ru -1.336 2.349 -0.007", "Ru -2.709 0.017 0.01", "Ru 2.709 0.018 0.01", "Ru 0 1.567 -2.162", "Ru -1.346 -0.774 -2.133", "Ru 1.346 -0.774 -2.133", "Ru 1.347 -2.345 0", "Ru -1.348 -2.345 0", "Ru 2.682 1.558 2.13", "Ru -2.682 1.558 2.13", "Ru 0 -3.11 2.131", "Ru 2.695 1.564 -2.114", "Ru -2.695 1.564 -2.114", "Ru 0 -3.114 -2.119", "Ru 0 0.025 4.264", "Ru 0 0 -4.246"], "the atom and its nearest at the top, from its first site": ["Ti 0 0.781 1.066", "Ru 1.403 2.416 -0.072", "Ru -1.403 -0.855 2.203", "Ru 1.403 -0.855 2.203", "Ru -1.403 2.416 -0.072", "Ru 2.68 1.546 2.129", "Ru -2.68 0.016 0.003", "Ru -2.68 1.546 2.129", "Ru 2.68 0.016 0.003", "Ru 0 0.011 4.254", "Ru 0 1.55 -2.122", "Ru 1.342 -2.325 0.002", "Ru -1.342 3.887 2.13", "Ru 1.342 3.887 2.13", "Ru -1.342 -2.325 0.002", "Ru -1.32 -0.752 -2.119", "Ru 1.32 -0.752 -2.119", "Ru 1.32 2.314 4.251", "Ru -1.32 2.314 4.251", "Ru 0 4.687 0.005", "Ru 0 -3.126 2.127"]}, "run_times": ["r²SCAN relaxation of the perfect crystal (2 atoms): 9 s on 8 vCPUs (AMD EPYC).", "r²SCAN relaxations and nudged elastic band in the DFT code (71 atoms): 5,163 s on 16 vCPUs (AMD EPYC).", "r²SCAN single points along a jump, with their models in local orbitals, in the DFT code (71 atoms): 2,398 s on 16 vCPUs (AMD EPYC).", "PBEsol stresses of the perfect crystal, for its volume, in the DFT code (2 atoms): 14 s on 8 vCPUs (AMD EPYC).", "PBEsol single points along a jump, with their models in local orbitals, in the DFT code (71 atoms): 1,873 s on 16 vCPUs (AMD EPYC).", "RPBE stresses of the perfect crystal, for its volume, in the DFT code (2 atoms): 15 s on 8 vCPUs (AMD EPYC).", "RPBE single points along a jump, with their models in local orbitals, in the DFT code (71 atoms): 1,540 s on 16 vCPUs (AMD EPYC).", "LAK stresses of the perfect crystal, for its volume, in the DFT code (2 atoms): 19 s on 8 vCPUs (AMD EPYC).", "LAK single points along a jump, with their models in local orbitals, in the DFT code (71 atoms): 3,220 s on 16 vCPUs (Intel Xeon).", "r²SCAN residual resistivity in the DFT code, in which at least one calculation stopped for want of memory: 507 s on 16 vCPUs (AMD EPYC).", "r²SCAN residual resistivity in the DFT code (71 atoms): 23 s on one H200."]}